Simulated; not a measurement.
{"formula": "SrScPd2", "space_group": "P4/mmm", "property": "plasma frequency and Fermi velocity", "method": {"name": "r²SCAN", "program": "The DFT code and BoltzTraP2 26.3.1", "known_error": "In our tests on 28 metals, its plasma frequencies missed the measured ones by 13% in the median and were mostly too high, most of all in the magnets Fe and FeSn, at 1.7 and 2.6 times the measured."}, "notes": ["BoltzTraP2 interpolated the bands from 228 irreducible k-points. The sums over the Fermi surface are at 300 K, without spin–orbit coupling. The plasma frequency is Drude's, unscreened. All electrons are taken to have one mean free path λ, which isn't calculated. Correlations that make electrons heavier are left out."], "structure": {"cell": {"a": 3.428, "c": 7.27}, "sites": [["Sr", "1a", 0, 0, 0], ["Sc", "1b", 0, 0, 0.5], ["Pd", "2h", 0.5, 0.5, 0.3013]], "relaxed_in": "r²SCAN", "starting_structure": "a calculated one from the Alexandria database"}, "values": {"plasma_frequency_eV": 4.99, "rms_fermi_velocity_1e5_m_per_s": 5.92, "resistivity_times_mean_free_path_1e-16_ohm_m2": 12.7, "lowest_plasma_frequency_eV": 4.91, "highest_plasma_frequency_eV": 5.02, "resistivity_times_mean_free_path_along_best_axis_1e-16_ohm_m2": 12.4, "resistivity_times_mean_free_path_along_worst_axis_1e-16_ohm_m2": 12.8}, "ground_state": {"method": "r²SCAN", "program": "dft", "energy_above_hull_meV_per_atom": 39, "magnetic_order": "none"}, "notes_on_the_results": {"notes": ["The plasma frequency is 5.02 eV in the ab plane and 4.91 along c, with a root mean square of 4.99. On their own k-mesh, these sums have 0.58 states per eV and atom at the Fermi level.", "The resistivity times λ is 12.8 × 10⁻¹⁶ Ω m² in the ab plane and 12.4 along c, with a harmonic mean of 12.7."]}, "run_times": {"this_property": ["r²SCAN single point with band energies, 3 runs (4 atoms, 512 k-points): from 13 s (bands at 105 k-points) to 18 s (bands at 320 k-points) on 4 vCPUs (AMD EPYC), summing to 44 s.", "BoltzTraP2, band interpolation and Boltzmann transport, 2 runs (4 atoms, 5 bands): 10 s (228 irreducible k-points) and 13 s (105 irreducible k-points) on 4 vCPUs (Intel Xeon).", "Together these used 4.5 vCPU-minutes."]}}